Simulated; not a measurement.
{"formula": "Co2TiGe", "space_group": "Fm-3m", "property": "shifts of the vibrations at Γ with pressure", "method": {"name": "harmonic modes at Γ, from force constants by displacements in r²SCAN, in cells with 2% less and more volume, with the shape and atoms relaxed, in the same magnetic order", "program": "The DFT code, with our own scripts for the modes and their slopes", "known_error": "In our only test on a metal, Sb, the slope was nearly twice the measured one, while in 14 insulators without moments, half of 62 measured slopes, all under 10 cm⁻¹ per GPa, were met within 0.4."}, "notes": ["A Grüneisen parameter is −d ln ν/d ln V, and a slope is that times the frequency over the bulk modulus, both at zero pressure and 0 K.", "In our tests on 20 non-magnetic metals in r²SCAN, 1.5 times the k-points along each axis changed the highest line's Grüneisen parameter by 3% or less in 18, and by 10 and 14% in the other two.", "In our tests, two codes' Grüneisen parameters differed by up to 0.15 for lines above 170 cm⁻¹, and mostly by up to 0.4 for those from 90 to 150, and none under 90 was compared.", "The k-points can move a metal's low modes far: in our tests a denser mesh raised one by half in one metal, and made a large imaginary one real in another.", "The remaining notes are on the crystal's structure and ground state.", "r²SCAN can give a metal moments that are too large, or that the real one lacks, and can choose the wrong order."], "caution": "Some of these results are doubtful; see the notes after them.", "values": {"highest_mode_slope_cm-1_per_GPa": 2.6, "highest_mode_gruneisen_parameter": 1.92, "least_gruneisen_parameter_of_modes_from_50_cm-1": 1.84, "modes": [{"frequency_cm-1": 219, "symmetry": "T1u", "allowed_in": "infrared", "gruneisen_parameter": 2.15, "slope_cm-1_per_GPa": 2.4, "kinetic_energy_and_motion": "Ge 66%, Co 33%; stretches Co–Ge"}, {"frequency_cm-1": 227, "symmetry": "T2g", "allowed_in": "Raman", "gruneisen_parameter": 1.84, "slope_cm-1_per_GPa": 2.1, "kinetic_energy_and_motion": "Co 100%"}, {"frequency_cm-1": 266, "symmetry": "T1u", "allowed_in": "infrared", "gruneisen_parameter": 1.92, "slope_cm-1_per_GPa": 2.6, "kinetic_energy_and_motion": "Ti 79%, Co 17%"}], "bulk_modulus_GPa": 198}, "structure": {"cell": {"a": 5.804}, "sites": [["Co", "8c", 0.25, 0.25, 0.25], ["Ti", "4a", 0, 0, 0], ["Ge", "4b", 0.5, 0.5, 0.5]], "relaxed_in": "r²SCAN", "starting_structure": "a calculated one from the Materials Project"}, "ground_state": {"method": "r²SCAN", "program": "dft", "energy_above_hull_meV_per_atom": 0, "magnetic_order": "ferromagnetic"}, "notes_on_the_results": {"notes": ["If it's really a metal, free electrons largely hide the infrared lines.", "A separate calculation of its harmonic spectrum, by frozen waves, found no imaginary mode at its own wavevectors."]}, "run_times": {"this_property": ["r²SCAN relaxation in a fixed cell, 3 runs (4 atoms, 16×16×16 k-mesh, spin-polarised, 1 step): 7 to 8 s each on 16 vCPUs (AMD EPYC), summing to 22 s.", "r²SCAN finite-difference Γ-point phonons with their ground state, 3 runs (4 atoms, 16×16×16 k-mesh, spin-polarised): 83 s to 1.7 min each on 16 vCPUs (AMD EPYC), summing to 4.7 min.", "Together these used 80 vCPU-minutes."]}}